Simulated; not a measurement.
{"formula": "C9H14Cl2OTi", "space_group": "P2_1", "property": "effective masses", "method": {"name": "r²SCAN+rVV10 without spin–orbit coupling or phonons, as the bare bands' conductivity masses, averaged over each edge's carriers at 300 K", "program": "The DFT code and BoltzTraP2 26.3.1"}, "notes": ["A carrier's mass is the harmonic mean over directions.", "The distance to the next band is the least at one k-point, among the states within 0.1 eV of the edge.", "A density-of-states mass gives the effective density of states at 300 K, and can lie under the conductivity mass where a band isn't parabolic.", "Coordinates of k are in the reciprocal axes of the conventional cell.", "The remaining notes are on the crystal's structure and ground state.", "In a crystal of molecules, the gap in r²SCAN+rVV10 was typically 35 to 45% narrower than by G₀W₀ in our tests."], "caution": "Some of these results are doubtful; see the notes after them.", "values": {"electron_mass_mₑ": 30, "electron_masses_by_direction_mₑ": {"at 13° from a": 26, "along b": 28, "at 13° from the normal to the ab plane": 40}, "electron_density_of_states_mass_mₑ": 12, "effective_density_of_conduction_states_at_300_K_per_cm3": 1.1e+21, "conduction_bottom_at": "zone-boundary point k = (0.5, 0, 0)", "distance_to_the_next_conduction_band_eV": 0.0, "hole_mass_mₑ": 9.7, "hole_masses_by_direction_mₑ": {"at 22° from the normal to the bc plane": 5.2, "at 8° from [10−1]": 13, "along b": 25}, "hole_density_of_states_mass_mₑ": 8.2, "effective_density_of_valence_states_at_300_K_per_cm3": 5.9e+20, "valence_top_at": "zone-boundary point k = (0, 0, 0.5)", "distance_to_the_next_valence_band_eV": 0.0}, "structure": {"cell": {"a": 6.796, "b": 9.093, "c": 9.06, "beta": 109.13}, "sites": [["Ti", "2a", 0.1756, 0.0038, 0.2156], ["H", "2a", 0.1105, 0.3927, 0.0476], ["H", "2a", 0.1229, 0.5882, 0.0501], ["H", "2a", 0.1435, 0.0832, 0.5723], ["H", "2a", 0.1932, 0.413, 0.5723], ["H", "2a", 0.2182, 0.8945, 0.6048], ["H", "2a", 0.2214, 0.1721, 0.9401], ["H", "2a", 0.2297, 0.4867, 0.9253], ["H", "2a", 0.2133, 0.8777, 0.915], ["H", "2a", 0.2527, 0.5972, 0.5417], ["H", "2a", 0.3488, 0.4562, 0.3514], ["H", "2a", 0.3858, 0.0352, 0.7161], ["H", "2a", 0.4765, 0.3195, 0.491], ["H", "2a", 0.4896, 0.2421, 0.2223], ["H", "2a", 0.4718, 0.7667, 0.1812], ["C", "2a", 0.1048, 0.4906, 0.9764], ["C", "2a", 0.274, 0.007, 0.6019], ["C", "2a", 0.3149, 0.0958, 0.0262], ["C", "2a", 0.3094, 0.9408, 0.0131], ["C", "2a", 0.3204, 0.4895, 0.5805], ["C", "2a", 0.4548, 0.1325, 0.175], ["C", "2a", 0.4378, 0.4367, 0.4744], ["C", "2a", 0.4455, 0.8821, 0.1538], ["C", "2a", 0.4631, 0.5005, 0.7451], ["O", "2a", 0.3723, 0.021, 0.4853], ["Cl", "2a", 0.0436, 0.2148, 0.2867], ["Cl", "2a", 0.095, 0.7787, 0.2973]], "relaxed_in": "r²SCAN+rVV10", "starting_structure": "a measured one from the Crystallography Open Database"}, "ground_state": {"method": "r²SCAN+rVV10", "program": "dft", "energy_above_hull_meV_per_atom": 184, "magnetic_order": "none"}, "notes_on_the_results": {"notes": ["A check of the slopes at some points suggests that the interpolation makes the electrons about 11% too heavy."], "on_the_method": {"known_error": "We have no test on crystals of molecules or on bands as narrow as its electrons' and holes', whose masses depend strongly on the functional, and whose real carriers often hop as small polarons."}}, "run_times": {"this_property": ["r²SCAN+rVV10 single point with band energies, 4 runs (54 atoms, 20 k-points): from 26 s (bands at 40 k-points) to 4.2 min (bands at 320 k-points) on 16 vCPUs (Intel Xeon), summing to 8.0 min.", "BoltzTraP2, band interpolation and Boltzmann transport (54 atoms, 9 bands, 124 irreducible k-points): 3 s on 4 vCPUs (AMD EPYC).", "Together these used 2.1 vCPU-hours."]}}